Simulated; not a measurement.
{"material": "amorphous SiO₂/largely crystalline HfO₂ with an oxide layer of 75% V and 25% Ta", "family": "dipole layers between amorphous silica and largely crystalline hafnia", "design": {"dopant": "Ta", "codopant": "V", "share": 75}, "added_cations_1e14_per_cm2": {"Ta": 1.81, "V": 5.44}, "method": "Learned potentials made this structure. NEP89 quenched the two films, and PET-MAD relaxed them, and then, with every mass set to 25 u, melted the middle of the stack at 5000 K, held it at 3200 K for 4.5 ps, cooled it to 1400 K in 9 ps and then to 100 K, and relaxed it. r²SCAN at 500 eV (PAW, Γ point, dipole correction) then relaxed it for up to 12 steps, towards 0.12 eV/Å. Atoms tagged 0 stayed where the potentials put them, and those tagged 2 moved as one body. The undoped stacks' and crystalline oxides' values were calculated beforehand in the DFT code, with the same PAW files. A threshold shift is the vacuum step of a blank, which is the same stack with a layer of HfO₂, less this stack's.", "check_against_measurements": "This method missed its check: for six elements, differences between mean shifts were 0.32 V off, where 0.25 was allowed and predicting no change gives 0.44. That supports a large change's direction, and not its size. The other quantities are unchecked. No measured shift was compared for V.", "limits": "There is no silicon channel, gate metal or fixed charge, and the layer was put at the interface by hand. The potentials have no explicit long-range electrostatics. PET-MAD's energies favour large dipoles more than r²SCAN's do, so it probably exaggerates differences between layers. The slab's free faces can set its gap. The melt's height is fixed by an assumed volume for each oxide, which the added thickness mostly repeats.", "note": "This is one small glass. Its step scatters from glass to glass by 0.6 to 1.2 V, depending on the layer, so only the mean of many is a prediction. A state's shares are as the DFT code divides it among the atoms, and another division would give other shares.", "zero_of_the_shifts": "The blank only adds HfO₂ to HfO₂, which should shift nothing, yet its vacuum step lies 0.26 ± 0.05 V from that of the stack with no layer, for an unknown cause. So the zero of these shifts is unsure by about that much, and those from the blank were mostly more negative than the measured ones.", "threshold_shift_of_all_cells_V": {"mean": -0.383, "standard_error": 0.068, "cells": 124, "mean_from_the_stack_with_no_layer": -0.123}, "r2SCAN": {"vacuum_step_hafnia_less_silica_eV": -0.971, "slab_gap_eV": 2.175, "highest_filled_state_shares": {"O": 0.95, "Si": 0.0, "Hf": 0.05, "V": 0.0, "Ta": 0.0}, "lowest_empty_state_shares": {"O": 0.25, "Si": 0.0, "Hf": 0.02, "V": 0.72, "Ta": 0.01}, "threshold_shift_V": -0.647, "largest_force_left_eV_per_angstrom": 0.073, "dopants": {"Ta": {"effective_coordination_number": 5.14, "oxygen_bond_angstrom": 1.939, "share_of_its_oxygens_on_Si": 0.2, "share_of_its_oxygens_on_Hf": 0.2}, "V": {"effective_coordination_number": 3.9, "oxygen_bond_angstrom": 1.737, "share_of_its_oxygens_on_Si": 0.13, "share_of_its_oxygens_on_Hf": 0.48}}, "Si_O_Si_bridges": 45, "oxygens_on_one_Si": 6, "O_O_bonds": 0}, "structure_from_the_learned_potentials": {"cell_angstrom": [10.5, 10.5, 30.0], "elements": "O O O O Si O Si O O O O O Si O O Si Si Si O Si Si O O O Si O Si O O Si O O O Si O O O O O Si Si O O Si O O O O O Si Si O O O O O O Si Si O Si O O O Si Si O O Si O O Si O O Hf Hf O O O O O O O O O Hf Hf O Hf O Hf Hf Hf Hf O O Hf O Hf O O O O O O O O Hf Hf O Hf Hf Hf O O O Hf O O O O O O Hf O Hf O O O O O O Hf Hf O O O Hf O O O O Hf Hf O O O V V V V O O O O O O V O Ta O O O V O O O O O O O Ta", "tags": "1011000011011110101110010000111011011111000100010111010000001110010100101121121211222112121112222122121112122222112222212112111112122121111222121111111111111111111111111111", "positions_angstrom": [[4.191, 8.218, 10.111], [8.443, 6.073, 7.825], [6.353, 5.981, 12.038], [5.264, 9.888, 11.864], [9.724, 2.888, 8.306], [2.887, 0.908, 8.011], [4.263, 3.494, 6.978], [10.034, 6.24, 5.815], [0.751, 9.38, 10.079], [0.711, 1.031, 11.869], [4.219, 4.968, 6.312], [0.223, 6.182, 10.274], [3.463, 1.833, 9.25], [5.817, 6.062, 9.478], [1.817, 6.057, 12.526], [7.697, 0.242, 5.836], [1.665, 2.392, 11.785], [8.454, 5.959, 6.192], [7.016, 1.314, 11.126], [3.398, 6.175, 12.359], [5.878, 5.714, 13.584], [3.634, 6.554, 8.173], [2.22, 6.694, 6.009], [6.789, 9.657, 15.504], [1.938, 1.7, 6.924], [7.77, 4.581, 5.601], [6.352, 8.117, 6.095], [4.83, 7.526, 5.951], [8.277, 6.037, 10.33], [5.893, 0.296, 10.669], [6.972, 3.834, 10.398], [3.028, 2.708, 6.222], [8.914, 8.762, 8.977], [9.408, 5.803, 9.227], [8.655, 2.882, 7.119], [9.026, 2.193, 9.656], [3.831, 7.757, 12.675], [4.285, 5.286, 13.377], [2.352, 2.242, 10.327], [7.945, 2.594, 10.838], [7.491, 9.409, 8.479], [9.236, 10.458, 5.392], [0.541, 7.594, 7.91], [1.104, 9.983, 11.545], [6.641, 9.567, 5.363], [3.904, 3.24, 8.571], [10.012, 4.357, 8.941], [6.614, 9.738, 9.734], [6.643, 8.289, 7.678], [4.328, 6.669, 9.611], [6.816, 5.449, 10.593], [2.709, 9.898, 11.609], [7.672, 0.173, 7.47], [9.832, 6.08, 12.698], [0.144, 10.117, 7.677], [0.609, 8.67, 5.508], [5.844, 3.1, 6.807], [0.024, 8.908, 8.758], [0.727, 7.261, 6.309], [7.322, 1.73, 5.284], [0.526, 5.447, 11.744], [0.792, 3.806, 11.765], [3.635, 5.8, 10.795], [1.306, 0.767, 5.752], [0.179, 10.134, 6.047], [3.987, 8.935, 11.554], [0.671, 2.4, 7.725], [10.445, 0.287, 18.859], [3.73, 6.478, 6.576], [7.495, 7.1, 5.549], [4.7, 1.063, 9.915], [7.357, 3.101, 6.19], [4.833, 5.207, 21.082], [2.03, 2.076, 20.331], [7.352, 7.055, 24.288], [0.787, 3.713, 20.606], [8.385, 8.331, 11.987], [8.5, 1.805, 24.716], [6.318, 5.162, 18.966], [8.826, 3.556, 22.903], [2.287, 0.866, 17.707], [10.234, 9.076, 20.9], [3.25, 5.301, 24.714], [0.852, 3.552, 22.71], [0.813, 8.804, 24.669], [0.997, 0.156, 20.647], [8.791, 1.692, 19.411], [8.501, 8.803, 24.716], [6.12, 3.581, 20.531], [6.1, 3.557, 22.704], [3.795, 8.806, 18.684], [3.585, 1.498, 19.22], [4.309, 5.187, 18.291], [7.352, 3.555, 24.29], [3.256, 8.808, 24.713], [6.059, 8.806, 24.657], [4.692, 8.807, 23.183], [9.806, 3.605, 19.264], [9.943, 8.806, 23.194], [3.255, 1.806, 24.712], [8.849, 9.246, 17.25], [3.571, 3.555, 22.895], [4.123, 10.408, 14.266], [6.836, 4.538, 14.112], [10.138, 5.305, 21.062], [3.576, 7.056, 22.903], [0.203, 0.064, 15.946], [4.691, 1.807, 23.183], [7.355, 0.054, 24.289], [0.811, 1.807, 24.671], [9.943, 1.806, 23.195], [2.105, 3.554, 24.293], [6.204, 0.143, 20.598], [2.75, 10.046, 19.991], [8.824, 7.058, 22.898], [6.055, 5.306, 24.66], [2.105, 7.055, 24.294], [6.102, 7.054, 22.702], [0.854, 7.058, 22.709], [4.615, 7.057, 19.114], [3.575, 0.058, 22.896], [2.759, 5.894, 17.122], [5.902, 2.031, 13.654], [2.11, 0.055, 24.295], [0.994, 2.703, 16.465], [6.089, 6.778, 20.591], [10.125, 6.838, 18.696], [10.138, 1.804, 21.048], [4.34, 3.337, 19.019], [0.807, 5.31, 24.661], [4.841, 1.725, 20.982], [8.497, 5.308, 24.713], [4.689, 5.305, 23.185], [5.093, 8.823, 15.056], [6.059, 1.808, 24.657], [7.832, 7.407, 19.698], [1.946, 5.088, 19.399], [8.779, 5.458, 19.495], [1.956, 7.817, 18.546], [8.828, 0.055, 22.904], [0.854, 0.054, 22.714], [6.103, 0.054, 22.703], [9.268, 8.719, 19.138], [9.939, 5.308, 23.189], [5.358, 8.771, 20.944], [7.916, 10.278, 19.601], [8.376, 4.68, 17.406], [0.643, 1.112, 17.153], [1.429, 6.204, 18.162], [6.828, 3.847, 17.293], [9.571, 7.847, 12.894], [3.923, 2.259, 15.47], [9.335, 3.664, 15.071], [5.381, 4.66, 16.716], [5.862, 7.077, 14.453], [8.473, 1.045, 14.569], [9.157, 8.368, 14.545], [4.159, 1.64, 14.042], [7.495, 5.102, 21.022], [7.62, 2.743, 14.087], [2.832, 2.278, 12.926], [7.391, 1.916, 20.902], [7.049, 2.755, 16.068], [9.989, 3.702, 16.595], [0.337, 5.159, 16.931], [8.46, 2.923, 12.355], [9.407, 2.001, 17.378], [4.202, 8.685, 16.762], [7.019, 2.744, 18.697], [0.45, 8.918, 12.582], [5.018, 0.054, 18.887], [8.654, 9.88, 15.519]]}, "structure_after_r2SCAN": {"cell_angstrom": [10.5, 10.5, 30.0], "elements": "O O O O Si O Si O O O O O Si O O Si Si Si O Si Si O O O Si O Si O O Si O O O Si O O O O O Si Si O O Si O O O O O Si Si O O O O O O Si Si O Si O O O Si Si O O Si O O Si O O Hf Hf O O O O O O O O O Hf Hf O Hf O Hf Hf Hf Hf O O Hf O Hf O O O O O O O O Hf Hf O Hf Hf Hf O O O Hf O O O O O O Hf O Hf O O O O O O Hf Hf O O O Hf O O O O Hf Hf O O O V V V V O O O O O O V O Ta O O O V O O O O O O O Ta", "tags": "1011000011011110101110010000111011011111000100010111010000001110010100101121121211222112121112222122121112122222112222212112111112122121111222121111111111111111111111111111", "positions_angstrom": [[4.107, 8.245, 10.123], [8.443, 6.073, 7.825], [6.291, 5.91, 12.059], [5.215, 9.87, 11.859], [9.724, 2.888, 8.306], [2.887, 0.908, 8.011], [4.263, 3.494, 6.978], [10.034, 6.24, 5.815], [0.733, 9.35, 10.091], [0.585, 1.046, 11.776], [4.219, 4.968, 6.312], [0.148, 6.227, 10.264], [3.436, 1.844, 9.256], [5.765, 6.095, 9.518], [1.711, 6.064, 12.52], [7.697, 0.242, 5.836], [1.53, 2.411, 11.726], [8.454, 5.959, 6.192], [6.995, 1.277, 11.117], [3.287, 6.181, 12.345], [5.739, 5.674, 13.589], [3.634, 6.554, 8.173], [2.22, 6.694, 6.009], [6.384, 9.624, 15.444], [1.938, 1.7, 6.924], [7.77, 4.581, 5.601], [6.352, 8.117, 6.095], [4.83, 7.526, 5.951], [8.221, 5.931, 10.334], [5.854, 0.275, 10.668], [6.848, 3.788, 10.331], [3.028, 2.708, 6.222], [8.911, 8.764, 8.965], [9.359, 5.78, 9.227], [8.655, 2.882, 7.119], [8.987, 2.214, 9.65], [3.727, 7.77, 12.688], [4.153, 5.258, 13.332], [2.305, 2.27, 10.309], [7.865, 2.593, 10.803], [7.491, 9.409, 8.479], [9.236, 10.458, 5.392], [0.541, 7.594, 7.91], [1.02, 9.994, 11.55], [6.641, 9.567, 5.363], [3.904, 3.24, 8.571], [10.012, 4.357, 8.941], [6.576, 9.736, 9.713], [6.643, 8.289, 7.678], [4.277, 6.699, 9.624], [6.741, 5.399, 10.601], [2.628, 9.922, 11.633], [7.672, 0.173, 7.47], [9.742, 6.117, 12.682], [0.144, 10.117, 7.677], [0.609, 8.67, 5.508], [5.844, 3.1, 6.807], [0.024, 8.908, 8.758], [0.727, 7.261, 6.309], [7.322, 1.73, 5.284], [0.423, 5.47, 11.725], [0.666, 3.828, 11.704], [3.534, 5.839, 10.78], [1.306, 0.767, 5.752], [0.179, 10.134, 6.047], [3.906, 8.96, 11.566], [0.671, 2.4, 7.725], [9.928, 0.08, 18.741], [3.73, 6.478, 6.576], [7.495, 7.1, 5.549], [4.653, 1.065, 9.945], [7.357, 3.101, 6.19], [4.235, 5.029, 20.924], [1.438, 1.912, 20.158], [6.726, 6.876, 24.138], [0.192, 3.539, 20.447], [8.363, 8.309, 11.745], [7.874, 1.626, 24.566], [5.781, 4.986, 18.823], [8.2, 3.378, 22.753], [1.782, 0.593, 17.587], [9.664, 8.904, 20.766], [2.624, 5.122, 24.563], [0.226, 3.373, 22.56], [0.187, 8.626, 24.518], [0.445, -0.017, 20.526], [8.222, 1.492, 19.249], [7.875, 8.624, 24.566], [5.525, 3.41, 20.387], [5.474, 3.378, 22.553], [3.29, 8.658, 18.592], [3.027, 1.346, 19.092], [3.8, 5.02, 18.086], [6.726, 3.376, 24.139], [2.63, 8.63, 24.562], [5.433, 8.628, 24.507], [4.066, 8.628, 23.033], [9.282, 3.431, 19.0], [9.317, 8.627, 23.044], [2.629, 1.627, 24.562], [8.445, 9.048, 17.116], [2.945, 3.376, 22.745], [3.844, 10.348, 14.164], [6.641, 4.484, 14.16], [9.483, 5.064, 20.914], [2.95, 6.877, 22.753], [-0.214, -0.063, 15.782], [4.065, 1.628, 23.032], [6.729, -0.125, 24.139], [0.185, 1.628, 24.521], [9.317, 1.627, 23.045], [1.479, 3.375, 24.143], [5.634, -0.022, 20.453], [2.212, 9.898, 19.894], [8.198, 6.879, 22.748], [5.429, 5.127, 24.51], [1.479, 6.876, 24.143], [5.476, 6.875, 22.551], [0.228, 6.879, 22.559], [4.083, 6.874, 18.936], [2.949, -0.121, 22.746], [2.205, 5.712, 17.038], [5.601, 2.026, 13.506], [1.484, -0.124, 24.144], [0.536, 2.576, 16.659], [5.494, 6.595, 20.445], [9.57, 6.647, 18.627], [9.54, 1.638, 20.882], [3.775, 3.18, 18.845], [0.181, 5.131, 24.511], [4.25, 1.56, 20.84], [7.871, 5.129, 24.562], [4.063, 5.126, 23.035], [4.73, 8.721, 14.993], [5.433, 1.629, 24.506], [7.253, 7.222, 19.568], [1.318, 4.98, 19.355], [8.158, 5.283, 19.342], [1.422, 7.706, 18.422], [8.202, -0.124, 22.753], [0.228, -0.125, 22.563], [5.477, -0.124, 22.553], [8.707, 8.517, 19.026], [9.313, 5.13, 23.038], [4.731, 8.601, 20.745], [7.351, 10.091, 19.453], [7.826, 4.539, 17.26], [0.135, 0.888, 17.098], [0.886, 6.091, 18.097], [6.323, 3.658, 17.113], [9.432, 7.878, 12.808], [3.689, 2.145, 15.452], [8.979, 3.468, 15.079], [4.893, 4.493, 16.533], [5.682, 7.025, 14.464], [8.119, 0.942, 14.398], [8.754, 8.359, 14.37], [3.918, 1.583, 13.997], [6.888, 4.922, 20.892], [7.358, 2.672, 13.991], [2.623, 2.291, 12.922], [6.803, 1.739, 20.734], [6.609, 2.542, 15.93], [9.527, 3.554, 16.649], [-0.178, 5.038, 16.861], [8.307, 2.98, 12.327], [8.859, 1.709, 17.233], [3.796, 8.548, 16.667], [6.471, 2.584, 18.538], [0.33, 8.964, 12.606], [4.479, -0.072, 18.751], [8.252, 9.811, 15.429]]}, "run_times": ["melt and quench of 2 cells with the learned potential PET-MAD, 64 runs (172 atoms): 4,335 to 5,712 s each on 4 vCPUs (AMD EPYC).", "r²SCAN relaxation, 128 runs (172 atoms): 114 to 1,247 s each on 16 vCPUs (AMD EPYC, Intel Xeon).", "HSE06 single point, 4 runs (172 atoms): 740 to 2,369 s each on 16 vCPUs (AMD EPYC, Intel Xeon)."]}